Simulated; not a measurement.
{"material": "amorphous Si₆₁Ca₂₀Al₁₀Na₉ oxide", "family": "silicate glasses and oxynitrides", "design": {"base": "Si", "second": "Na", "second_percent": 9, "third": "Ca", "third_percent": 20, "fourth": "Al", "fourth_percent": 10, "nitrogen": 0}, "nominal_atomic_percent": {"Al": 3.82, "Ca": 7.65, "Na": 3.44, "O": 61.76, "Si": 23.33}, "method": "One cell of this glass, which learned potentials quenched from the melt and DFT then relaxed. One cell's values scatter about the glass's. Springs kept the hot anions from pairing. So fast a quench leaves more disorder than a real glass has, and the composition may really crystallise or unmix. VASP then calculated the cells in r²SCAN+rVV10 at one k-point, without spin. A cell counts as relaxed if no force is over 0.15 eV/Å. A learned potential proposes how the ions follow a strain or a field, and directions in which it slides are pinned. That can leave one cell's modulus a fifth too high. The moduli are Voigt's averages, an upper bound. Neighbours are counted within 1.32 times the cation's usual distance to its three nearest anions, and their means are over the cations. The mean bond length averages each kind of bond's median. The formation energy is from the elements' crystals and molecules, whose runs had their own cutoff and k-meshes, with no correction. The electrons' responses are plain r²SCAN's. The spectrum is of independent electrons on a finer mesh, with the empty bands raised by HSE06's shift. Tauc's line is fitted where α is 30,000 to 200,000 per cm, and no gap is given where it ends well below the cells' lowest transitions. The index is at 633 nm, from ε∞ in a finite field, with that spectrum's dispersion.", "check_against_measurements": {"summary": "Against measurements on dense films and bulk glasses of oxides and oxynitrides, this method's mean error, and its root-mean-square error in a change, were: density 1% low and 5% (45 cases); Young's modulus 18% low and 21% (29 cases); index 1% high and 3% (34 cases); dielectric constant κ 3% low and 37% (76 cases); Tauc gap 13% low and 23% (31 cases, and 1 with no value). Over amorphous materials of all sorts, they were 1% high and 2% for 50 bond lengths, and 1% high and 13% for 53 coordination numbers. No formation energy or thermal conductivity was compared.", "properties": {"density": {"bar": "met", "least_change_taken_as_resolved": "12%"}, "Young's modulus": {"bar": "missed, with an error in a change of 21% (23% among films), against a bar of 11% and 64% for predicting no change", "least_change_taken_as_resolved": "26%"}, "refractive index": {"bar": "missed, with an error in a change of 4.1% among films, against a bar of 3.5% and 19% for predicting no change", "least_change_taken_as_resolved": "7%"}, "dielectric constant κ": {"bar": "missed, with an error in a change of 37% (45% among films), against a bar of 15% and 90% for predicting no change", "least_change_taken_as_resolved": "57%"}, "Tauc gap": {"bar": "missed, with an error in a change of 23%, against a bar of 9% and 39% for predicting no change", "least_change_taken_as_resolved": "26%"}, "mean bond length": {"bar": "missed, with an error in a change of 2.7% among films, against a bar of 2% and 22% for predicting no change", "least_change_taken_as_resolved": "4%"}, "mean coordination number": {"bar": "missed, with an error in a change of 13% (15% among films), against a bar of 10% and 69% for predicting no change", "least_change_taken_as_resolved": "17%"}}}, "atoms_in_the_cell": {"Al": 4, "Ca": 7, "Na": 4, "O": 61, "Si": 23}, "density_g_per_cm3": 2.645, "youngs_modulus_gpa": 71.769, "mean_coordination": 4.658, "mean_bond_length_angstrom": 1.935, "formation_energy_ev_per_atom": -3.034, "static_dielectric_constant": 6.928, "refractive_index": 1.57, "tauc_gap_ev": 6.604, "bulk_modulus_gpa": 53.951, "shear_modulus_gpa": 28.072, "electronic_dielectric_constant": 2.431, "hse06_gap_between_levels_at_gamma_ev": 5.508, "failures": [], "structure_from_the_learned_potential": {"cubic_cell_side_angstrom": 11.001, "positions_angstrom": {"Al": [[9.279, 6.72, 2.85], [7.356, 5.815, 6.421], [2.274, 1.562, 10.26], [2.731, 6.635, 0.899]], "Ca": [[8.04, 10.254, 10.843], [5.577, 1.971, 2.212], [3.932, 6.306, 3.94], [0.063, 6.008, 5.874], [1.448, 3.0, 7.364], [9.288, 9.418, 5.507], [6.68, 9.001, 7.917]], "Na": [[0.261, 2.477, 4.174], [6.613, 2.154, 5.291], [1.154, 9.395, 10.659], [5.459, 8.615, 0.998]], "O": [[6.383, 6.779, 3.392], [7.152, 1.021, 3.401], [10.918, 6.25, 3.384], [10.181, 10.388, 0.608], [3.286, 8.915, 9.352], [0.312, 9.669, 8.579], [10.2, 7.903, 7.027], [0.652, 6.098, 0.783], [0.975, 1.193, 9.139], [4.88, 4.743, 8.965], [7.897, 3.428, 9.953], [8.072, 0.984, 9.086], [1.584, 5.134, 7.466], [3.347, 0.211, 10.463], [2.822, 6.501, 10.172], [5.664, 2.262, 9.346], [3.794, 10.219, 2.724], [5.731, 9.929, 9.897], [4.693, 3.736, 0.36], [9.523, 5.385, 10.373], [7.072, 5.882, 8.141], [3.075, 2.852, 9.392], [4.712, 2.784, 4.19], [4.49, 6.368, 1.311], [9.408, 7.312, 1.2], [2.247, 6.417, 5.327], [10.179, 0.592, 7.279], [10.277, 2.952, 0.027], [7.206, 9.634, 4.42], [3.902, 10.663, 5.382], [10.673, 3.353, 6.013], [10.051, 3.576, 8.49], [8.471, 5.171, 2.925], [9.387, 10.455, 3.253], [1.798, 0.257, 6.909], [2.421, 8.351, 1.319], [0.356, 3.881, 2.263], [8.94, 5.099, 6.55], [7.005, 1.366, 0.449], [7.178, 9.756, 1.824], [3.958, 4.63, 6.07], [2.38, 5.657, 2.392], [6.954, 7.509, 6.024], [2.542, 8.704, 4.024], [0.982, 10.26, 2.539], [6.504, 5.588, 10.86], [10.742, 7.597, 9.813], [6.758, 4.835, 5.03], [6.032, 4.469, 2.367], [3.551, 6.896, 7.557], [1.684, 2.115, 0.769], [7.786, 10.738, 6.767], [2.109, 3.053, 5.067], [4.275, 10.8, 7.931], [8.307, 2.408, 6.888], [5.283, 7.302, 9.364], [3.84, 2.0, 6.608], [8.67, 8.976, 8.955], [8.593, 7.68, 4.123], [10.615, 1.472, 2.241], [5.082, 8.417, 4.465]], "Si": [[0.569, 0.139, 8.012], [7.128, 2.0, 10.019], [0.797, 5.431, 2.322], [7.663, 10.548, 3.111], [2.327, 9.386, 2.538], [9.449, 3.842, 9.974], [3.641, 7.347, 9.102], [6.027, 5.84, 9.312], [4.541, 3.37, 9.73], [3.435, 0.44, 6.715], [3.965, 9.534, 4.259], [6.992, 5.241, 3.485], [6.878, 8.009, 4.439], [9.445, 3.622, 6.946], [3.658, 3.125, 5.321], [10.498, 10.838, 2.076], [4.228, 10.274, 9.494], [10.266, 6.645, 0.027], [10.135, 8.465, 8.534], [2.816, 5.729, 6.651], [8.554, 0.895, 7.519], [0.251, 2.599, 1.255], [5.421, 5.094, 0.974]]}}, "structure_relaxed_by_dft": {"cubic_cell_side_angstrom": 10.969, "positions_angstrom": {"Al": [[9.261, 6.721, 2.842], [7.345, 5.803, 6.403], [2.254, 1.581, 10.238], [2.703, 6.588, 0.894]], "Ca": [[7.992, 10.195, 10.811], [5.561, 1.975, 2.197], [3.97, 6.176, 3.906], [0.062, 5.989, 5.825], [1.447, 3.016, 7.364], [9.253, 9.38, 5.49], [6.659, 8.97, 7.896]], "Na": [[0.312, 2.404, 4.181], [6.583, 2.113, 5.288], [1.149, 9.372, 10.63], [5.352, 8.637, 1.035]], "O": [[6.375, 6.754, 3.357], [7.125, 1.031, 3.392], [10.899, 6.263, 3.376], [10.128, 10.357, 0.584], [3.271, 8.9, 9.377], [0.343, 9.628, 8.526], [10.176, 7.865, 6.988], [0.658, 6.058, 0.779], [0.961, 1.188, 9.126], [4.9, 4.725, 8.908], [7.844, 3.42, 9.907], [8.048, 0.966, 9.059], [1.565, 5.154, 7.434], [3.352, 0.251, 10.443], [2.823, 6.455, 10.135], [5.631, 2.223, 9.297], [3.784, 10.147, 2.705], [5.727, 9.898, 9.892], [4.688, 3.728, 0.337], [9.477, 5.386, 10.328], [7.101, 5.887, 8.126], [3.05, 2.865, 9.353], [4.712, 2.84, 4.164], [4.468, 6.347, 1.313], [9.394, 7.308, 1.194], [2.262, 6.38, 5.263], [10.148, 0.585, 7.25], [10.21, 2.954, 0.041], [7.149, 9.606, 4.409], [3.923, 10.637, 5.36], [10.656, 3.323, 5.988], [10.016, 3.566, 8.463], [8.475, 5.157, 2.91], [9.335, 10.406, 3.24], [1.822, 0.297, 6.89], [2.381, 8.294, 1.337], [0.323, 3.864, 2.297], [8.924, 5.082, 6.508], [6.976, 1.354, 0.453], [7.123, 9.718, 1.818], [3.965, 4.633, 6.088], [2.382, 5.593, 2.386], [6.912, 7.484, 6.008], [2.468, 8.723, 4.06], [0.959, 10.242, 2.513], [6.5, 5.591, 10.828], [10.74, 7.572, 9.774], [6.74, 4.823, 5.015], [6.036, 4.453, 2.342], [3.514, 6.929, 7.522], [1.655, 2.133, 0.775], [7.749, 10.701, 6.732], [2.129, 3.031, 5.104], [4.278, 10.748, 7.915], [8.271, 2.402, 6.867], [5.271, 7.287, 9.314], [3.92, 1.998, 6.596], [8.66, 8.95, 8.917], [8.562, 7.66, 4.122], [10.545, 1.464, 2.243], [5.037, 8.346, 4.445]], "Si": [[0.579, 0.143, 7.979], [7.096, 1.979, 9.984], [0.795, 5.405, 2.33], [7.614, 10.515, 3.103], [2.29, 9.348, 2.542], [9.397, 3.84, 9.942], [3.624, 7.336, 9.079], [6.033, 5.835, 9.276], [4.532, 3.359, 9.675], [3.465, 0.449, 6.696], [3.934, 9.483, 4.256], [6.992, 5.217, 3.467], [6.835, 7.982, 4.421], [9.42, 3.605, 6.913], [3.684, 3.131, 5.336], [10.436, 10.801, 2.06], [4.226, 10.254, 9.487], [10.246, 6.627, 0.02], [10.124, 8.434, 8.496], [2.809, 5.741, 6.624], [8.524, 0.885, 7.49], [0.214, 2.598, 1.27], [5.412, 5.087, 0.961]]}}, "run_times": ["melt and quench on the learned potential PET-MAD-S 1.6 (with VASP's single points, to correct its pressure), 6 runs (99 to 104 atoms): 6,769 to 11,620 s each on 4 vCPUs (AMD EPYC).", "r²SCAN+rVV10 relaxation in VASP, 6 runs (99 to 104 atoms): 581 to 1,749 s each on 16 vCPUs (AMD EPYC, Intel Xeon).", "r²SCAN response to a field in VASP, 4 runs (99 to 104 atoms): 875 to 2,484 s each on 16 vCPUs (AMD EPYC, Intel Xeon).", "r²SCAN+rVV10 force constants in VASP, 4 runs (99 to 104 atoms): 880 to 1,234 s each on 16 vCPUs (AMD EPYC, Intel Xeon).", "r²SCAN+rVV10 elastic constants in VASP, 6 runs (99 to 104 atoms): 1,283 to 2,035 s each on 16 vCPUs (AMD EPYC, Intel Xeon).", "HSE06 levels in VASP, 4 runs (99 to 104 atoms): 129 to 260 s each on 16 vCPUs (AMD EPYC, Intel Xeon).", "r²SCAN optical spectrum in VASP, 4 runs (99 to 104 atoms): 401 to 573 s each on 16 vCPUs (AMD EPYC, Intel Xeon)."]}